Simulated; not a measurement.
{"formula": "Li2VTeO6", "space_group": "Pnn2", "property": "band gap", "method": {"name": "HSE06, without phonons or spin–orbit coupling, but for the values that name the coupling", "program": "dft", "known_error": "In our tests on seven magnetic oxides of Ti or V, HSE06's gap was 0.9 to 2.2 eV wider than the measured one."}, "notes": ["Whether the gap is direct is judged in the zone of the magnetic cell, which is twice as large as the crystal's primitive cell and folds its bands.", "HSE06 can hold up moments and open a false gap in a compound that is really a metal, as many with one d electron or a mixed valence are.", "Excitations within a partly filled d shell can absorb light far below this gap.", "That is with the moments along c, and is only an estimate, since a magnet's band edges may be other states in the two methods.", "The remaining notes are on the crystal's structure and ground state.", "r²SCAN can choose the wrong magnetic order, or give one to a crystal that really has none."], "caution": "The crystal's structure or ground state is in some doubt; see the notes after the results.", "structure": {"cell": {"a": 4.862, "b": 5.075, "c": 8.238}, "sites": [["Li", "2a", 0, 0, 0], ["Li", "2b", 0, 0.5, 0.3892], ["V", "2a", 0, 0, 0.5968], ["Te", "2b", 0, 0.5, 0.7866], ["O", "4c", 0.2016, 0.3286, 0.6119], ["O", "4c", 0.201, 0.8244, 0.7734], ["O", "4c", 0.2462, 0.3513, 0.946]], "relaxed_in": "r²SCAN", "starting_structure": "a calculated one from the Open Quantum Materials Database"}, "values": {"band_gap_eV": 2.54, "gap_type": "indirect", "least_direct_gap_eV": 2.58, "band_gap_with_spin_orbit_eV": 2.54, "sizes_of_the_largest_moments_within_atomic_spheres_μB": {"V": 0.79}}, "ground_state": {"method": "r²SCAN", "program": "dft", "energy_above_hull_meV_per_atom": 51, "band_gap_eV": 0.47, "band_gap_with_spin_orbit_eV": 0.46, "magnetic_order": "antiferromagnetic"}, "notes_on_the_results": {"notes": ["Spin–orbit coupling doesn't change the gap in r²SCAN on this structure, and so is taken not to change HSE06's.", "The remaining notes are on the crystal's structure and ground state.", "Another structure of this formula, one built by analogy with a form of Li₂TiTeO₆, in space group Pc, lies 12 meV per atom below the crystal."]}, "run_times": {"this_property": ["HSE06 single point with band energies (40 atoms, 3×3×3 k-mesh, bands at 5 k-points, spin-polarised): 67 s on 16 vCPUs (AMD EPYC)."]}}